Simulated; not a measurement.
{"formula": "CrSbSe", "space_group": "P2_1/c", "property": "magnetic ordering temperature, exchange couplings and magnons", "method": {"name": "r²SCAN fit to collinear orders' energies, with a classical Monte Carlo", "program": "The DFT code and UppASD 6.0.2", "known_error": "On insulators in our tests, it came within a quarter of the measured ordering temperature for 8 of 17, and was mostly too high."}, "notes": ["The couplings are from the energies of collinear orders, with the relaxed crystal held. 27 runs were made, in cells of up to 24 atoms. The k-meshes have 36 to 72 points.", "The magnons are from linear spin-wave theory without anisotropy.", "The Curie–Weiss temperature is much rougher than an ordering temperature, and can have the wrong sign where couplings compete.", "A coupling's neighbours are the number of such pairs that an atom of its first site has, on average.", "With the same couplings, quantum spins S would have mean-field and Curie–Weiss temperatures (S + 1)/S times as large as these classical ones.", "For Cr, Mn, Fe and Ni, r²SCAN's couplings are about 1.2 to 2.2 times too strong (judging by Alaei et al., arXiv:2504.15764). Classical spins order too low, which partly hides that in the temperature.", "The values leave out spin–orbit coupling.", "The remaining notes are on the crystal's structure and ground state.", "r²SCAN can choose the wrong magnetic order, or give one to a crystal that really has none."], "caution": "Some of these results are doubtful; see the notes after them.", "structure": {"cell": {"a": 6.656, "b": 6.432, "c": 6.551, "beta": 105.65}, "sites": [["Cr", "4e", 0.2275, 0.0107, 0.2389], ["Sb", "4e", 0.3577, 0.6263, 0.1513], ["Se", "4e", 0.1479, 0.1233, 0.8486]], "relaxed_in": "r²SCAN", "starting_structure": "a calculated one from the Alexandria database"}, "values": {"neel_temperature_K": 173, "mean_field_temperature_K": 241, "curie_weiss_temperature_K": 176, "model_keeps_the_order": true, "magnon_bandwidth_meV": 88, "fastest_magnon_speed_km_per_s": 7.9, "slowest_magnon_speed_km_per_s": 4.3, "mean_spins_with_what_they_induce_μB": {"Cr": 3.0}, "chief_couplings": [{"pair": "Cr–Cr", "distance_Å": 3.73, "neighbours": 1, "spins": "parallel", "J_meV": -8.0}, {"pair": "Cr–Cr", "distance_Å": 4.26, "neighbours": 1, "spins": "opposed", "J_meV": 9.1}, {"pair": "Cr–Cr", "distance_Å": 4.45, "neighbours": 2, "spins": "parallel", "J_meV": 11.6}, {"pair": "Cr–Cr", "distance_Å": 4.5, "neighbours": 2, "spins": "parallel", "J_meV": 8.8}, {"pair": "Cr–Cr", "distance_Å": 4.69, "neighbours": 2, "spins": "parallel", "J_meV": 10.6}, {"pair": "Cr–Cr", "distance_Å": 5.39, "neighbours": 1, "spins": "opposed", "J_meV": -7.2}, {"pair": "Cr–Cr", "distance_Å": 6.66, "neighbours": 2, "spins": "opposed", "J_meV": -1.9}, {"pair": "Cr–Cr", "distance_Å": 7.26, "neighbours": 2, "spins": "opposed", "J_meV": -1.6}, {"pair": "Cr–Cr", "distance_Å": 7.43, "neighbours": 2, "spins": "opposed", "J_meV": -1.7}]}, "ground_state": {"method": "r²SCAN", "program": "dft", "energy_above_hull_meV_per_atom": 94, "magnetic_order": "antiferromagnetic"}, "notes_on_the_results": {"notes": ["They are fitted to E = −Σ J e·e over pairs of unit vectors, so a positive J favours parallel spins. There are 16 couplings, out to 7.4 Å, which take in those of longer bonds. Of the couplings, 7 are too small to tell from none, and taken as none. The fit misses the energies by 1.6 meV per spin, where those energies span 67 meV per spin. So large a misfit could hide weak couplings that matter, so the results are rough.", "All of one atom's couplings add up to: Cr +62.4 meV. In such a sum each counts as positive where it favours this order. In the model, parallel spins lie 8.5 meV per spin above this order, with the structure held.", "In the model this order is stable against every small turn, so no spiral, canting or other order lies lower.", "The remaining notes are on the crystal's structure and ground state.", "The ground state's band edges weren't searched for again with spin–orbit coupling, so its gap with that may be too wide.", "Without a U, the gap in r²SCAN of a compound with moments on an open d shell can be several times too narrow."]}, "run_times": {"this_property": ["r²SCAN single point, 24 runs (spin-polarised): from 8 s (24 atoms, 40 k-points) to 33 s (24 atoms, 45 k-points) on 16 vCPUs, summing to 6.7 min.", "r²SCAN single point, 3 runs (12 atoms, 72 k-points, spin-polarised): 34 to 59 s each on 4 vCPUs (Intel Xeon), summing to 2.5 min.", "UppASD, classical Heisenberg Monte Carlo temperature scan with the model's ground state and spin waves (8 spins and 60 couplings per cell, supercells of some thousands of spins): 33 s on 16 vCPUs (AMD EPYC).", "Together these used 2.1 vCPU-hours."]}}